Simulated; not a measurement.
{"fragment": "HfCp2NCl", "formula": "HfC10H10NCl", "abbreviations": {"Cp": "cyclopentadienyl, C5H5"}, "face": "HfN(100)", "about": "Part of a network of reactions for the thermal atomic layer deposition of HfN on itself. The slab was cut from the crystal at rev-vdW-DF2's lattice (a = 4.529 Å), and is 6.9 Å thick, with its lowest 50% of atoms held and Hf and N outermost. In rev-vdW-DF2 it had the lowest surface energy of 6 endings with the film's own formula, of 6 low-index faces that aren't polar, each in its smallest cell. In rev-vdW-DF2's tests of this slab with Cl, CO and an adatom, a finer k-mesh than the energies' moved an energy of adsorption by up to 0.02 eV (1.1%), a wider cell (where the site was the same) by 0.01 eV (0.6%), and more held layers by 0.07 eV (3.0%), where the percentages are of those energies' mean size. Its low work function can bring the program's warning of density in the vacuum, but 7.5 Å more vacuum moved the energies of NH₃, NH₂ and Br by at most 0.001 eV (0.1% of their binding). Vibrations are taken on a rigid slab, so by the reduced mass the stretch of a bond to one of its N, other than H's, can be a quarter or more too low.", "method": "Plane-wave PAW DFT. rev-vdW-DF2 made the structures and vibrations, from starts that learned potentials proposed, and r²SCAN+rVV10, optB88-vdW and RPBE are single points on those structures. optB88-vdW is close kin to rev-vdW-DF2, so their agreement shows little, and RPBE has no dispersion, so it binds large fragments too weakly. A star marks what is adsorbed. Each fragment is alone in its cell on a clean face, where a film that grows is crowded and rough. Energies are electronic, with no zero-point energy unless they say so. The slab is Hf60N60, with its lowest 60 atoms held, in a cell of 1.54 nm² by 27.5 Å, with a dipole correction. Its k-mesh is 2×2 shifted for structures and 3×3 shifted for energies, which are extrapolated from a Gaussian smearing of 0.2 eV. Each energy had a search for lower electronic states. rev-vdW-DF2's also tested for a magnet, and the other methods have spin only where it found one. Free molecules and solids were relaxed in rev-vdW-DF2 too, in cells and meshes of their own, and each method has one cutoff for them and the slab. Atoms count as bonded within 1.22 times the sum of their covalent radii plus 0.1 Å, and hollows of different stacking aren't told apart. Wavenumbers are with the slab held still, so by the reduced mass the stretch of a bond to one of its atoms is too low, by up to about half where that atom is much the lighter.", "search": "The learned potential PET-MAD relaxed 112 starts, which were made by docking it at random sites. It then tried 96 changes to the lowest. Another learned potential relaxed 144 more starts. DFT relaxed 4 of the proposed structures.", "known_errors": ["Against 9 binding energies of H, O and small molecules on Ru, Rh and Ir, derived from measurements, the mean absolute error was 0.33 eV (29% of the mean size) in rev-vdW-DF2, 0.49 (43%) in r²SCAN+rVV10, 0.33 (29%) in optB88-vdW and 0.29 (25%) in RPBE. In rev-vdW-DF2, all of them were too strong. RPBE's error is mostly that of NH₃ and two alkanes, which it binds too weakly or not at all. In rev-vdW-DF2, 7 differences between them of over 0.2 eV (0.61 on average) were 25% off, and 100% had the right sign. So rev-vdW-DF2 missed our pass mark (0.2 eV and 25%, with differences under 50% off and 85% right in sign). Trends between faces are barely tested. No measured case had a halogen, a precursor or a large ligand, or was on Mo or a compound.", "In all 26 whole reactions that were checked against tabulated enthalpies (of metal halides, carbonyls and RuO₄), all four methods put the way from the gaseous precursor to the film too far uphill, by a mean 1.6 to 1.9 eV a molecule (47% to 57% of the mean size). Their spread doesn't show this error, and how it's shared among the steps is unknown.", "A random 75 early fragments were searched again, about three times as hard and from another seed. In rev-vdW-DF2 that found a state over 0.1 eV lower (3% of a mean formation energy) in 6 of them, by at most 0.8 eV. The larger ones among them had had about 50 to 65 starts on PET-MAD, where later ones have 112."], "first_starts_that_became_something_else_on_PET-MAD": {"Hf(cyclo[CH(N)CHCHCHCH])CpCl*": 32, "Hf([CH]1[CH][CH]2[N][CH]2[CH]1)CpCl*": 15, "HfCp2N* + Cl*": 2, "Hf(cyclo[CH(N)CHCHCHCH])(CHCHCHCHCH)Cl*": 1}, "formation_energy_eV": {"reaction": "Hf(solid) + 10 CH4(g) + HCl(g) + NH3(g) → HfCp2NCl* + 17 H2(g)", "r²SCAN+rVV10": 6.51, "optB88-vdW": 5.24, "RPBE": 8.61, "signs": "agree"}, "in_rev-vdW-DF2": {"bonded": "Hf to 1 Hf; Cl to 1 Hf; N to 1 Hf", "bonds_to_the_slab_Å": {"Hf1–Hf(s)": [3.64], "Cl22–Hf(s)": [2.65], "N23–Hf(s)": [1.93]}, "own_bonds_Å": {"Hf1–C2": 2.59, "Hf1–C4": 2.51, "C2–C4": 1.43, "Hf1–C6": 2.54, "C4–C6": 1.42, "Hf1–C8": 2.56, "C6–C8": 1.41, "Hf1–C10": 2.59, "C2–C10": 1.41, "C8–C10": 1.43, "Hf1–C12": 2.52, "Hf1–C14": 2.52, "C12–C14": 1.42, "Hf1–C16": 2.55, "C14–C16": 1.42, "Hf1–C18": 2.6, "C16–C18": 1.42, "Hf1–C20": 2.59, "C12–C20": 1.42, "C18–C20": 1.41, "Hf1–Cl22": 2.58, "Hf1–N23": 1.92}, "bader_charge_e": -1.21, "bader_charges_e": {"Hf1": 2.12, "C2": -0.13, "C4": -0.18, "C6": -0.12, "C8": -0.15, "C10": -0.14, "C12": -0.17, "C14": -0.13, "C16": -0.15, "C18": -0.14, "C20": -0.14, "Cl22": -0.73, "N23": -1.47}, "work_function_eV": {"clean": 2.87, "with_it": 3.02}, "d_band_centre_of_the_bonded_atoms_when_clean_eV": 1.44, "largest_move_of_a_slab_atom_Å": 0.46, "wavenumbers_cm-1": "31 34 35 47 50 56 71 95 126 135 183 197 220 232 249 250 264 275 290 403 598 601 602 606 736 747 761 769 776 786 832 833 835 836 858 863 870 877 904 1000 1006 1010 1013 1050 1053 1054 1057 1125 1127 1248 1249 1356 1358 1360 1362 1423 1425 1434 1436 3091 3098 3125 3130 3135 3139 3140 3148 3153 3156", "poses_and_their_eV_above_it_on_the_structures_mesh": [["Hf to 1 Hf; Cl to 1 Hf; N to 1 Hf", 0.0], ["Hf to 1 Hf; Cl to 1 Hf; N to 2 Hf", 0.04]], "structure_Å": "Hf1 0.00 0.00 3.80; C2 -1.57 -0.30 5.83; H3 -1.21 0.00 6.81; C4 -1.35 -1.57 5.22; H5 -0.84 -2.42 5.66; C6 -2.00 -1.56 3.95; H7 -1.99 -2.38 3.23; C8 -2.54 -0.27 3.75; H9 -3.06 0.07 2.86; C10 -2.28 0.50 4.92; H11 -2.57 1.54 5.07; C12 1.70 -0.46 5.60; H13 1.49 -1.25 6.32; C14 2.38 -0.62 4.36; H15 2.71 -1.56 3.93; C16 2.46 0.66 3.75; H17 2.88 0.87 2.76; C18 1.87 1.61 4.62; H19 1.76 2.67 4.42; C20 1.41 0.93 5.77; H21 0.90 1.38 6.61; Cl22 -0.58 2.21 2.60; N23 0.33 -1.09 2.25; Hf(s) 0.30 -1.05 0.32; Hf(s) -0.49 2.09 -0.04"}, "run_times": ["a search for a fragment's poses with the learned potential PET-MAD (143 atoms): 1,266 s on 16 vCPUs (AMD EPYC).", "relaxations with a learned potential, and not DFT (143 atoms): 49 s on one shared H100.", "rev-vdW-DF2 relaxation of a slab, 5 runs (120 to 143 atoms): 125 to 1,511 s each on 16 vCPUs (AMD EPYC, Intel Xeon).", "a run of the DFT code that needed more memory, 3 runs (120 to 143 atoms): 286 to 439 s each on 16 vCPUs (AMD EPYC).", "rev-vdW-DF2 single point on a slab, with a search for lower electronic states, 3 runs (120 to 143 atoms): 1,102 to 1,890 s each on 32 vCPUs (Intel Xeon).", "r²SCAN+rVV10 single point on a slab, with a search for lower electronic states, 2 runs (120 to 143 atoms): 994 to 1,221 s each on 16 vCPUs (Intel Xeon).", "optB88-vdW single point on a slab, with a search for lower electronic states, 2 runs (120 to 143 atoms): 323 to 556 s each on 16 vCPUs (Intel Xeon).", "RPBE single point on a slab, with a search for lower electronic states, 2 runs (120 to 143 atoms): 226 to 270 s each on 16 vCPUs (Intel Xeon).", "rev-vdW-DF2 single point on a slab, with a search for lower electronic states (120 atoms): 122 s on 16 vCPUs (AMD EPYC).", "rev-vdW-DF2 force constants of an adsorbate by finite differences in the DFT code, 4 runs (143 atoms): 1,595 to 4,260 s each on 16 vCPUs (AMD EPYC, Intel Xeon)."]}